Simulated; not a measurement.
{"formula": "Sr2Au4Ga3Si", "space_group": "P-4m2", "property": "Bader charges", "method": {"name": "r²SCAN, with Bader's analysis of the density", "program": "our DFT code", "known_error": "In our tests on over 100 crystals, our DFT code's and VASP's mean charges of an element differed by 0.01 e in the median, and by about 0.3 e at most, in perchlorates, where our DFT code's match a calculation with all the electrons."}, "notes": ["Sites are numbered by element in the order of the structure's list, and are given only where an element's atoms differ by 0.05 e or more.", "A Bader charge is not an oxidation state: in a salt it's usually smaller, and in an alloy it also counts how the atoms share the space.", "Our own script averages the atoms' charges, and gives any maximum of the density on a bond between two like atoms of a non-metal or metalloid to those atoms.", "Electrons between the atoms, as in an electride, count as an atom's unless the density has a maximum there.", "The values leave out spin–orbit coupling."], "structure": {"cell": {"a": 4.496, "c": 10.412}, "sites": [["Sr", "2g", 0, 0.5, 0.2531], ["Au", "1a", 0, 0, 0], ["Au", "1b", 0.5, 0.5, 0], ["Au", "2g", 0, 0.5, 0.6229], ["Ga", "1c", 0.5, 0.5, 0.5], ["Ga", "2g", 0, 0.5, 0.8724], ["Si", "1d", 0, 0, 0.5]], "relaxed_in": "r²SCAN", "starting_structure": "a calculated one from the Alexandria database"}, "values": {"mean_charges_e": {"Sr": 1.44, "Au": -1.06, "Ga": 0.37, "Si": 0.27}, "charges_of_unlike_sites_e": {"Au1": -0.88, "Au2": -0.88, "Au3": -1.25}, "mean_basin_volumes_Å3": {"Sr": 18.7, "Au": 26.4, "Ga": 16.6, "Si": 17.7}}, "ground_state": {"method": "r²SCAN", "program": "our DFT code", "energy_above_hull_meV_per_atom": 19, "magnetic_order": "none"}, "run_times": {"this_property": ["Our DFT code, r²SCAN single point with Bader charges (10 atoms, 432 k-points): 47 s on 4 vCPUs (AMD EPYC)."]}}